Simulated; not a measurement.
{"title": "PH₃(g) → PH₂* + H*, at a threefold atom at the trench's edge and the dimer atom that it bears (bare In and bare As) on InAs(001)-β2(2×4)", "sort": "dissociative adsorption", "process": "epitaxy on InAs from the vapour, or its doping, pretreatment or contamination", "equation": "PH₃(g) → PH₂* + H*", "surface": "InAs(001)-β2(2×4): two As dimers on top and one in a trench. It is clean. The site is a threefold atom at the trench's edge and the dimer atom that it bears (In and As), which are bare. In the equation, * marks a group on the surface.", "molecules": ["phosphine"], "series": [{"series": "dissociative adsorption, as the crystal changes (reaction: PH₃(g) → PH₂* + H*; face: (001)-β2(2×4); cover of the other sites: none; site: a threefold atom at the trench's edge and the dimer atom that it bears)", "what_changes": "the crystal", "here": "InAs, at a threefold atom at the trench's edge and the dimer atom that it bears (bare In and bare As)"}, {"series": "dissociative adsorption, as the reaction changes (crystal: InAs; face: (001)-β2(2×4); cover of the other sites: none; at a threefold atom at the trench's edge and the dimer atom that it bears (bare In and bare As))", "what_changes": "the reaction", "here": "PH₃(g) → PH₂* + H*"}, {"series": "dissociative adsorption, as the site changes (reaction: PH₃(g) → PH₂* + H*; crystal: InAs; face: (001)-β2(2×4); cover of the other sites: none)", "what_changes": "the site", "here": "at a threefold atom at the trench's edge and the dimer atom that it bears (bare In and bare As)"}], "method": {"slab": "The slab has 7 atomic layers, and was built at the bulk's r²SCAN+rVV10 lattice constants. Its lowest two layers are held, as is the underside's ending of H on three dangling bonds in four. The top's reconstruction and cover were chosen, and weren't tested against others. For this record DFT relaxed all but the 56 held atoms of the slab's 124 (In₄₄As₅₆H₂₄), in a periodic cell of 17.20 by 17.20 Å at 90° (2.96 nm²) that is 25 Å high.", "dft": "Plane-wave PAW DFT in our DFT code, with a cutoff of 510 eV (around which the plane waves fade out), the single k-point (0.25, 0.25), Gaussian smearing of 0.02 eV and a dipole correction. Each gas is one molecule in a box, at the same cutoff. Structures were converged on r²SCAN+rVV10's own forces, to 0.03 eV/Å unless a doubt says otherwise, by our optimiser, in which a learned potential only chooses the next point. Each energy is then a single point with a search for lower electronic states, magnetic ones included. The values in HSE06-D3(BJ), rev-vdW-DF2 and RPBE are such single points on r²SCAN+rVV10's structures, and not those methods' own minima or saddles. RPBE has no dispersion term, so can put a state that dispersion binds, as it does a large adsorbed molecule, far too high.", "search": "Paths were searched with the potential PET-MAD (PET-MAD-S 1.6, learned from r²SCAN without spin), with D3(BJ) added. From 2 choices of reacting atoms it relaxed 110 poses with the bonds half made, tried to climb from 16 of them to saddles, and drove the bonds from 10 other starts, and found 21 paths, repeats included. The choices were of these sorts: PH₂ goes to the In atom and H to the As atom; PH₂ goes to the As atom and H to the In atom. 3 of the lowest paths were then tried in DFT. The record gives one that runs downhill from the gas if there is one, and otherwise the lowest, preferring those without side reactions. Each saddle has a negative curvature in DFT, and was followed down on both sides. A lower path, or another reaction altogether, may exist. Any barrier between the gas and the path's start wasn't searched for in DFT.", "zero_point_terms": "They are harmonic, from the vibrations of 10 atoms at and around the reacting bonds, with all the others held. Each is for r²SCAN+rVV10's own states, and needn't suit a method whose value is between others.", "warnings": "The optimiser's points go through the program's interface for dynamics, which can warn of a trajectory's energy whenever the search jumps to an unrelated structure. A real change of electronic state at a given structure shows against its single point, and is then listed as a doubt."}, "known_errors": ["This sort of step missed our check against measurements. Against 3 measured activation energies of hydrides' and HCl's sticking on Si(001) and Ge(001), with zero-point terms added and the lowest of our mechanisms for each, r²SCAN+rVV10 was off by 0.33 eV on average (98% of their mean size), and too low in each. On the same structures the error was 0.26 eV (77%) in HSE06-D3(BJ), 0.21 eV (62%) in rev-vdW-DF2, 0.19 eV (57%) in RPBE. An apparent activation energy of sticking is only a rough measure of the saddle's energy from the gas.", "In 94 random steps of this kind, a second search with two to four times the tries found a path more than 0.1 eV lower, or one with no barrier, in 6, where barriers averaged 1.0 eV. Six slower ones hadn't ended, and neither search can find a mechanism that wasn't among its routes.", "On our structures, mostly of non-metals, VASP's single points repeated 133 of r²SCAN+rVV10's barriers to 0.008 eV on average (1% of their mean size), and 159 reaction energies to 0.012 eV (1%). A finer k-mesh moved such values by under 0.01 eV on average (under 1%), and by 0.17 eV at most.", "Energies are electronic ones, extrapolated to no smearing, with no zero-point, thermal or entropy terms and no spin–orbit coupling. They hold for this slab and coverage, and the slab's size wasn't varied for this case."], "reacting_bonds": {"site_and_mechanism": "PH₂ goes to the In atom and H to the As atom", "bonds_to_form": ["P125–In14", "H126–As4"], "bonds_to_break": ["P125–H126"]}, "outcome": "One saddle was found on the path.", "values": [{"quantity": "barrier", "definition": "The energy of the saddle less that of the path's start.", "eV": {"r²SCAN+rVV10": 1.17, "HSE06-D3(BJ)": 1.24, "rev-vdW-DF2": 1.16, "RPBE": 1.08}, "agreement": "The slab's 3 methods with dispersion span 0.08 eV, or 7% of r²SCAN+rVV10's value.", "zero_point_term_to_add_eV": {"r²SCAN+rVV10": -0.1}}, {"quantity": "saddle's energy from the gas", "definition": "The energy of the saddle less that of the reactants apart. It's negative where the saddle lies below the gas's level.", "eV": {"r²SCAN+rVV10": 0.5, "HSE06-D3(BJ)": 0.45, "rev-vdW-DF2": 0.63, "RPBE": 0.99}, "agreement": "The slab's 3 methods with dispersion agree on the sign, and span 0.18 eV, or 36% of r²SCAN+rVV10's value. RPBE, without dispersion, has the same sign as r²SCAN+rVV10.", "zero_point_term_to_add_eV": {"r²SCAN+rVV10": -0.04}}, {"quantity": "reverse barrier", "definition": "The energy of the saddle less that of the path's end.", "eV": {"r²SCAN+rVV10": 1.11, "HSE06-D3(BJ)": 1.21, "rev-vdW-DF2": 1.04, "RPBE": 1.03}, "agreement": "The slab's 3 methods with dispersion span 0.17 eV, or 15% of r²SCAN+rVV10's value.", "zero_point_term_to_add_eV": {"r²SCAN+rVV10": -0.07}}, {"quantity": "adsorption energy", "definition": "The energy of the path's start less that of the reactants apart. It's negative where the gas binds, before it reacts. Only places near the reacting sites were searched.", "eV": {"r²SCAN+rVV10": -0.67, "HSE06-D3(BJ)": -0.8, "rev-vdW-DF2": -0.53, "RPBE": -0.09}, "agreement": "The slab's 3 methods with dispersion agree on the sign, and span 0.27 eV, or 40% of r²SCAN+rVV10's value. RPBE, without dispersion, has the same sign as r²SCAN+rVV10.", "zero_point_term_to_add_eV": {"r²SCAN+rVV10": 0.06}}, {"quantity": "reaction energy", "definition": "The energy of the path's end less that of the reactants apart. It's negative where the step releases energy. The product is the minimum in which this path ends, and may not be the lowest.", "eV": {"r²SCAN+rVV10": -0.6, "HSE06-D3(BJ)": -0.76, "rev-vdW-DF2": -0.41, "RPBE": -0.05}, "agreement": "The slab's 3 methods with dispersion agree on the sign, and span 0.35 eV, or 58% of r²SCAN+rVV10's value. RPBE, without dispersion, has the same sign as r²SCAN+rVV10.", "zero_point_term_to_add_eV": {"r²SCAN+rVV10": 0.02}}], "rate_constants": {"about": "log₁₀ of rates in s⁻¹ over one saddle at one site, by harmonic transition-state theory. Each takes its method's energies, and r²SCAN+rVV10's quantum vibrations of the atoms that the zero-point terms cover, with those under 50 cm⁻¹ raised to that. The spread is that of the methods with dispersion. It isn't the whole error, since tunnelling, other paths, anharmonic motion and the other atoms' entropy are left out. None is given where a barrier is too low for the theory, or from a molecule that the method binds by under 3kT. They haven't been checked against measurements, and aren't rates of growth or etching.", "tables": [{"of": "From the gas over the saddle. It's for a free site and an ideal gas at 1 Torr, and holds while adsorbed molecules mostly desorb again. None is given where they would mostly fill the site.", "rates": [{"celsius": 400, "log10_per_second": {"r²SCAN+rVV10": -1.2, "HSE06-D3(BJ)": -0.8, "rev-vdW-DF2": -2.2, "RPBE": -4.9}, "spread_in_decades": 1.4}, {"celsius": 550, "log10_per_second": {"r²SCAN+rVV10": -0.5, "HSE06-D3(BJ)": -0.1, "rev-vdW-DF2": -1.3, "RPBE": -3.4}, "spread_in_decades": 1.2}, {"celsius": 700, "log10_per_second": {"r²SCAN+rVV10": 0.1, "HSE06-D3(BJ)": 0.4, "rev-vdW-DF2": -0.6, "RPBE": -2.4}, "spread_in_decades": 1.0}]}, {"of": "From the path's start over the saddle. The molecule can desorb instead, so this doesn't rank gases by how readily they react.", "rates": [{"celsius": 400, "log10_per_second": {"r²SCAN+rVV10": 3.9, "HSE06-D3(BJ)": 3.3, "rev-vdW-DF2": 4.0, "RPBE": null}, "spread_in_decades": 0.7}, {"celsius": 550, "log10_per_second": {"r²SCAN+rVV10": 5.4, "HSE06-D3(BJ)": 4.9, "rev-vdW-DF2": 5.4, "RPBE": null}, "spread_in_decades": 0.5}, {"celsius": 700, "log10_per_second": {"r²SCAN+rVV10": 6.4, "HSE06-D3(BJ)": 6.0, "rev-vdW-DF2": 6.5, "RPBE": null}, "spread_in_decades": 0.5}]}, {"of": "Backwards from the path's end over the saddle.", "rates": [{"celsius": 400, "log10_per_second": {"r²SCAN+rVV10": 4.5, "HSE06-D3(BJ)": 3.8, "rev-vdW-DF2": 5.0, "RPBE": 5.1}, "spread_in_decades": 1.2}, {"celsius": 550, "log10_per_second": {"r²SCAN+rVV10": 6.0, "HSE06-D3(BJ)": 5.3, "rev-vdW-DF2": 6.4, "RPBE": 6.4}, "spread_in_decades": 1.1}, {"celsius": 700, "log10_per_second": {"r²SCAN+rVV10": 7.0, "HSE06-D3(BJ)": 6.4, "rev-vdW-DF2": 7.3, "RPBE": 7.4}, "spread_in_decades": 0.9}]}]}, "states": {"about": "All of these are r²SCAN+rVV10's, unless a key names another method. An atom's number is its place in the cell, and a bonded neighbour is any atom within about 1.3 times the sum of the covalent radii, which at a saddle can be a mere contact. Energies count from the surface before the step, with any arriving gas far away. An imaginary wavenumber is from DFT's curvature along a direction that the optimiser's model gave, so its size is a lower limit. Stiff vibrations are the harmonic ones above 1300 cm⁻¹, of the atoms around the reacting bonds alone. Bader's charges are left out where their basins were doubtful, and on a slab with covalent bonds between like atoms, where their signs can mislead. Löwdin's are on another scale, and are too positive by the electrons that their orbitals miss, as their mean shows. A slab's gap and edges are those of the whole thin slab at its k-points, surface states and underside included, so they aren't the material's own. Those points omit Γ, so they can overstate even the slab's gap, and serve only to compare states. Where a molecule has no bound empty level, its LUMO is a state of its box. The dipole is the whole cell's, and is positive where its positive end is on top.", "in_order": [{"state": "the surface before the step", "is": "a minimum", "bonded_neighbours_Å": {"As4": "As6 2.48, In14 2.59, In13 2.71", "In14": "As4 2.59, As31 2.61, As27 2.65"}, "loewdin_charges_e": {"As4": -0.12, "In14": 0.36, "mean of all atoms": 0.03}, "gap_eV": {"r²SCAN+rVV10": 1.1, "HSE06-D3(BJ)": 1.47}, "band_edges_from_the_vacuum_eV": {"r²SCAN+rVV10": {"highest_filled": -5.26, "lowest_empty": -4.15}, "HSE06-D3(BJ)": {"highest_filled": -5.45, "lowest_empty": -3.98}}, "dipole_e_Å": -0.65}, {"state": "the arriving gas", "is": "a molecule of PH₃", "lengths_Å": {"P125–H126": 1.42}, "stiff_vibrations_per_cm": [2395, 2403, 2405], "bonded_neighbours_Å": {"P125": "H126 1.42, H127 1.42, H128 1.42", "H126": "P125 1.42"}, "loewdin_charges_e": {"P125": 0.06, "H126": 0.04, "mean of all atoms": 0.05}, "homo_lumo_gap_eV": {"r²SCAN+rVV10": 6.77, "HSE06-D3(BJ)": 6.92}}, {"state": "the path's start", "is": "a minimum", "energy_eV": -0.67, "lengths_Å": {"P125–In14": 2.81, "H126–As4": 5.0, "P125–H126": 1.41}, "stiff_vibrations_per_cm": [2426, 2448, 2453], "bonded_neighbours_Å": {"As4": "As6 2.49, In14 2.62, In13 2.69", "In14": "As4 2.62, As31 2.62, As27 2.68, P125 2.81", "P125": "H127 1.41, H126 1.41, H128 1.41, In14 2.81", "H126": "P125 1.41"}, "loewdin_charges_e": {"As4": -0.15, "In14": 0.26, "P125": 0.28, "H126": 0.07, "mean of all atoms": 0.03}, "gap_eV": {"r²SCAN+rVV10": 1.12, "HSE06-D3(BJ)": 1.49}, "dipole_e_Å": -0.43}, {"state": "the saddle", "is": "a saddle", "energy_eV": 0.5, "lengths_Å": {"P125–In14": 2.59, "H126–As4": 1.81, "P125–H126": 1.74}, "angles_deg": {"H126–P125–In14": 79, "P125–H126–As4": 127}, "imaginary_wavenumber_per_cm": 835, "stiff_vibrations_per_cm": [2303, 2436], "bonded_neighbours_Å": {"As4": "H126 1.81, As6 2.46, In14 2.69, In13 2.72", "In14": "P125 2.59, As31 2.61, As27 2.66, As4 2.69", "P125": "H127 1.41, H128 1.43, H126 1.74, In14 2.59", "H126": "P125 1.74, As4 1.81"}, "loewdin_charges_e": {"As4": -0.11, "In14": 0.28, "P125": 0.03, "H126": 0.07, "mean of all atoms": 0.03}, "gap_eV": {"r²SCAN+rVV10": 1.13, "HSE06-D3(BJ)": 1.49}, "dipole_e_Å": -0.5}, {"state": "the path's end", "is": "a minimum", "energy_eV": -0.6, "lengths_Å": {"P125–In14": 2.53, "H126–As4": 1.51, "P125–H126": 4.54}, "stiff_vibrations_per_cm": [2187, 2349, 2363], "bonded_neighbours_Å": {"As4": "H126 1.51, As6 2.48, In14 2.71, In13 2.72", "In14": "P125 2.53, As31 2.65, As27 2.69, As4 2.71", "P125": "H127 1.42, H128 1.43, In14 2.53", "H126": "As4 1.51"}, "loewdin_charges_e": {"As4": 0.05, "In14": 0.32, "P125": -0.09, "H126": 0.05, "mean of all atoms": 0.03}, "gap_eV": {"r²SCAN+rVV10": 1.13, "HSE06-D3(BJ)": 1.5}, "dipole_e_Å": -0.55}]}, "structures": {"about": "Positions in Å of the reacting groups and the atoms that hold them, with the vacuum along +z. The slab is periodic in its plane, so two bonded atoms may be printed a cell apart. The minima and saddles are r²SCAN+rVV10's.", "the path's start": "As4 8.69 7.33 16.24; As6 8.67 9.82 16.26; In13 6.59 6.69 14.67; In14 10.41 6.62 14.41; As27 10.87 4.28 13.20; As31 10.93 8.61 12.78; P125 13.01 6.61 15.48; H126 13.38 5.63 16.43; H127 13.56 7.75 16.11; H128 14.02 6.37 14.53", "the saddle": "As4 8.56 7.44 16.03; As6 8.64 9.89 16.25; In13 6.39 6.65 14.61; In14 10.57 6.61 14.44; As27 10.87 4.28 13.20; As31 10.97 8.61 12.81; P125 11.55 6.70 16.84; H126 9.86 6.89 17.17; H127 11.79 8.09 16.91; H128 12.81 6.27 17.37", "the path's end": "As4 8.69 7.45 15.77; As6 8.67 9.89 16.21; In13 6.40 6.66 14.55; In14 10.98 6.60 14.60; As27 10.87 4.29 13.22; As31 10.94 8.56 12.81; P125 13.03 6.51 16.07; H126 8.67 7.02 17.22; H127 13.14 7.93 16.08; H128 13.86 6.40 14.91"}, "run_times": ["relaxations with the learned potential PET-MAD and D3(BJ) (124 atoms): 26 s on 8 vCPUs (AMD EPYC).", "search for the step's paths with the learned potential PET-MAD and D3(BJ) (128 atoms): 1,963 s on 16 vCPUs (AMD EPYC).", "r²SCAN+rVV10 relaxation in our DFT code, with the learned potential PET-MAD choosing the steps, 4 runs (124 to 128 atoms): 117 to 429 s each on 16 vCPUs (AMD EPYC, Intel Xeon).", "r²SCAN+rVV10 single point in our DFT code, with a search for lower electronic states, 7 runs (124 to 128 atoms): 217 to 481 s each on 16 vCPUs (AMD EPYC, Intel Xeon).", "r²SCAN+rVV10 relaxation of a molecule in our DFT code, with the learned potential PET-MAD choosing the steps, 2 runs (4 atoms): 12 to 22 s each on 8 vCPUs (AMD EPYC).", "r²SCAN+rVV10 single point of a molecule in our DFT code, with a search for lower electronic states (4 atoms): 16 s on 8 vCPUs (AMD EPYC).", "r²SCAN+rVV10 search for saddles and their ends in our DFT code, with the learned potential PET-MAD choosing the steps (128 atoms): 1,988 s on 16 vCPUs (AMD EPYC).", "rev-vdW-DF2 single point of a molecule in our DFT code, with a search for lower electronic states (4 atoms): 9 s on 8 vCPUs (AMD EPYC).", "RPBE single point of a molecule in our DFT code, with a search for lower electronic states (4 atoms): 6 s on 8 vCPUs (AMD EPYC).", "HSE06-D3(BJ) single point of a molecule in our DFT code, with a search for lower electronic states (4 atoms): 10 s on 8 vCPUs (AMD EPYC).", "rev-vdW-DF2 single point in our DFT code, with a search for lower electronic states (124 atoms): 229 s on 16 vCPUs (AMD EPYC).", "RPBE single point in our DFT code, with a search for lower electronic states (124 atoms): 192 s on 16 vCPUs (AMD EPYC).", "HSE06-D3(BJ) single point in our DFT code, with a search for lower electronic states (124 atoms): 43 s on one H200.", "rev-vdW-DF2 single points on 3 structures in our DFT code, with a search for lower electronic states (128 atoms): 1,661 s on 16 vCPUs (Intel Xeon).", "RPBE single points on 3 structures in our DFT code, with a search for lower electronic states (128 atoms): 710 s on 16 vCPUs (Intel Xeon 6975P-C).", "HSE06-D3(BJ) single points on 3 structures in our DFT code, with a search for lower electronic states (128 atoms): 146 s on one H100.", "r²SCAN+rVV10 force constants by finite differences in our DFT code, 4 runs (124 to 128 atoms): 985 to 2,011 s each on 16 vCPUs (AMD EPYC).", "r²SCAN+rVV10 force constants by finite differences in our DFT code (4 atoms): 36 s on 8 vCPUs (AMD EPYC)."]}